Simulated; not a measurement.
{"formula": "Y7Pd3", "space_group": "P6_3mc", "property": "plasma frequency and Fermi velocity", "method": {"name": "r²SCAN", "program": "The DFT code and BoltzTraP2 26.3.1", "known_error": "In our tests on 28 metals, its plasma frequencies missed the measured ones by 13% in the median and were mostly too high, most of all in the magnets Fe and FeSn, at 1.7 and 2.6 times the measured."}, "notes": ["BoltzTraP2 interpolated the bands from 112 irreducible k-points. The sums over the Fermi surface are at 300 K, without spin–orbit coupling. The plasma frequency is Drude's, unscreened. All electrons are taken to have one mean free path λ, which isn't calculated. Correlations that make electrons heavier are left out.", "These are the figures of the magnetic order that is given, and can change much with that order.", "The remaining notes are on the crystal's structure and ground state.", "r²SCAN can give a metal moments that are too large, or that the real one lacks, and can choose the wrong order."], "structure": {"cell": {"a": 9.951, "c": 6.33}, "sites": [["Y", "2b", "1/3", "2/3", 0], ["Y", "6c", 0.1255, 0.8745, 0.1816], ["Y", "6c", 0.46, 0.54, 0.5015], ["Pd", "6c", 0.1901, 0.8099, 0.7597]], "relaxed_in": "r²SCAN", "starting_structure": "a calculated one from the Open Quantum Materials Database"}, "values": {"plasma_frequency_eV": 1.23, "rms_fermi_velocity_1e5_m_per_s": 1.18, "resistivity_times_mean_free_path_1e-16_ohm_m2": 41.9, "lowest_plasma_frequency_eV": 1.22, "highest_plasma_frequency_eV": 1.23, "resistivity_times_mean_free_path_along_best_axis_1e-16_ohm_m2": 41.9, "resistivity_times_mean_free_path_along_worst_axis_1e-16_ohm_m2": 42.0, "spin_polarisation_of_current_percent": 21}, "ground_state": {"method": "r²SCAN", "program": "dft", "energy_above_hull_meV_per_atom": 6, "magnetic_order": "ferromagnetic"}, "notes_on_the_results": {"notes": ["The plasma frequency is 1.23 eV in the ab plane and 1.22 along c, with a root mean square of 1.23.", "The resistivity times λ is 42.0 × 10⁻¹⁶ Ω m² in the ab plane and 41.9 along c, with a harmonic mean of 41.9.", "The mean plasma frequency is 0.95 eV for the majority spin and 0.78 eV for the minority spin, which add in squares. In these sums the two spins have 0.70 and 0.42 states per eV and atom, with root-mean-square velocities of 1.17 and 1.21 × 10⁵ m/s. With one relaxation time, the current's spin polarisation is 21%, in favour of the majority spin."]}, "run_times": {"this_property": ["r²SCAN single point with band energies, 5 runs (20 atoms, 200 k-points, spin-polarised): from 56 s (bands at 25 k-points) to 8.3 min (bands at 320 k-points) on 16 vCPUs, summing to 17 min.", "BoltzTraP2, band interpolation and Boltzmann transport, 3 runs (20 atoms, 31 bands): from 5 s (25 irreducible k-points) to 7 s (48 irreducible k-points) on 4 vCPUs (AMD EPYC), summing to 18 s.", "Together these used 4.6 vCPU-hours."]}}